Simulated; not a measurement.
{"formula": "Ca3MgPd4", "space_group": "P4/mmm", "property": "Bader charges", "method": {"name": "r²SCAN, with Bader's analysis of the density", "program": "our DFT code", "known_error": "In our tests on over 100 crystals, our DFT code's and VASP's mean charges of an element differed by 0.01 e in the median, and by about 0.3 e at most, in perchlorates, where our DFT code's match a calculation with all the electrons."}, "notes": ["Sites are numbered by element in the order of the structure's list, and are given only where an element's atoms differ by 0.05 e or more.", "A Bader charge is not an oxidation state: in a salt it's usually smaller, and in an alloy it also counts how the atoms share the space.", "Our own script averages the atoms' charges, and gives any maximum of the density on a bond between two like atoms of a non-metal or metalloid to those atoms.", "Electrons between the atoms, as in an electride, count as an atom's unless the density has a maximum there."], "values": {"mean_charges_e": {"Ca": 1.32, "Mg": 1.56, "Pd": -1.38}, "charges_of_unlike_sites_e": {"Pd1": -1.34, "Pd2": -1.43}, "mean_basin_volumes_Å3": {"Ca": 13.3, "Mg": 6.1, "Pd": 28.6}}, "structure": {"cell": {"a": 3.404, "c": 13.823}, "sites": [["Ca", "1a", 0, 0, 0], ["Ca", "2g", 0, 0, 0.2609], ["Mg", "1b", 0, 0, 0.5], ["Pd", "2h", 0.5, 0.5, 0.1307], ["Pd", "2h", 0.5, 0.5, 0.3968]], "relaxed_in": "r²SCAN", "starting_structure": "a calculated one from the Alexandria database"}, "ground_state": {"method": "r²SCAN", "program": "our DFT code", "energy_above_hull_meV_per_atom": 40, "magnetic_order": "none"}, "run_times": {"this_property": ["Our DFT code, r²SCAN single point with Bader charges (8 atoms, 600 k-points): 20 s on 4 vCPUs (AMD EPYC)."]}}